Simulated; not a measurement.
{"formula": "ScCoRuSi2", "space_group": "I-4m2", "property": "Mössbauer parameters", "of": {"nucleus": "99Ru"}, "method": {"name": "r²SCAN", "program": "dft", "known_error": "In our tests its isomer shifts missed 11 measured ones by 0.06 mm/s on average, of a range of 1.9."}, "notes": ["The parameters are for atoms at rest. Velocities are for the γ ray of 89.4 keV. The coupling is eQVzz, for the excited level's tabulated quadrupole moment Q of +231 mb (Stone, IAEA, INDC(NDS)-0833, 2021).", "The isomer shift is against Ru metal, from the density at the nucleus by a straight line that is fitted to the measured shifts of 11 sites. Four of those are complex ions, which we calculated in salts of our own choice. We haven't compared this nucleus's calculated couplings with measured ones.", "The remaining notes are on the crystal's structure and ground state.", "r²SCAN puts the magnetic metals Cr, Fe and Co too low in energy beside many of their compounds, so one that has been made can seem unstable, most of all where that element is among its competing phases."], "structure": {"cell": {"a": 3.923, "c": 9.492}, "sites": [["Sc", "2a", 0, 0, 0], ["Co", "2c", 0, 0.5, 0.25], ["Ru", "2d", 0, 0.5, 0.75], ["Si", "4e", 0, 0, 0.3745]], "relaxed_in": "r²SCAN", "starting_structure": "a calculated one from the Alexandria database"}, "values": {"sites": {"Ru": {"isomer_shift_mm_per_s": -0.17, "quadrupole_coupling_mm_per_s": 0.22, "Vzz_1e21_V_per_m2": 2.9, "asymmetry": 0, "Vzz_axis": "along c"}}}, "ground_state": {"method": "r²SCAN", "program": "dft", "energy_above_hull_meV_per_atom": 26, "magnetic_order": "none"}, "notes_on_the_results": {"notes": ["By Löwdin's projections, Ru's d orbitals hold 7.63 electrons, and dxy + dx²−y² − (dxz + dyz)/2 − dz² is −0.11, with z along the axis of Vzz. These counts move charge from anions to cations, so they compare only between sites with like neighbours, and to about 0.03 electron. A positive imbalance makes Vzz more positive, but uneven p orbitals, which aren't counted, often outweigh it."]}, "run_times": {"this_property": ["r²SCAN single point with electric field gradients, 2 runs (5 atoms): 23 s (3,087 k-points) and 39 s (5,400 k-points) on 4 vCPUs (AMD EPYC).", "r²SCAN single point (5 atoms, 1,200 k-points): 16 s on 4 vCPUs (AMD EPYC).", "Together these used 5.2 vCPU-minutes."]}}